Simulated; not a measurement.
{"formula": "Rb2CoPt2Se4", "space_group": "C2/m", "property": "Bader charges", "method": {"name": "r²SCAN+rVV10, with Bader's analysis of the density", "program": "our DFT code", "known_error": "In our tests on over 100 crystals, our DFT code's and VASP's mean charges of an element differed by 0.01 e in the median, and by about 0.3 e at most, in perchlorates, where our DFT code's match a calculation with all the electrons."}, "notes": ["A Bader charge is not an oxidation state: in a salt it's usually smaller, and in an alloy it also counts how the atoms share the space.", "Our own script averages the atoms' charges, and gives any maximum of the density on a bond between two like atoms of a non-metal or metalloid to those atoms.", "The values leave out spin–orbit coupling.", "The remaining notes are on the crystal's structure and ground state.", "r²SCAN's large moments can open a gap in a chalcogenide or pnictide of Fe, Co or Ni that is really a metal, as FeSe is, though a real gap may also be over twice as wide.", "r²SCAN+rVV10 can choose the wrong magnetic order, or give one to a crystal that really has none."], "values": {"mean_charges_e": {"Rb": 0.81, "Co": 0.53, "Pt": -0.13, "Se": -0.47}, "mean_basin_volumes_Å3": {"Rb": 28.0, "Co": 14.2, "Pt": 23.3, "Se": 29.8}}, "structure": {"cell": {"a": 6.663, "b": 13.599, "c": 5.996, "beta": 119.73}, "sites": [["Rb", "4g", 0, 0.3506, 0], ["Co", "2a", 0, 0, 0], ["Pt", "2c", 0, 0, 0.5], ["Pt", "2d", 0, 0.5, 0.5], ["Se", "8j", 0.1752, 0.1173, 0.3318]], "relaxed_in": "r²SCAN+rVV10", "starting_structure": "a calculated one, made by putting other elements into a structure from the Materials Project or the Crystallography Open Database and relaxing it with the learned potential PET-OMat"}, "ground_state": {"method": "r²SCAN+rVV10", "program": "our DFT code", "energy_above_hull_meV_per_atom": 48, "magnetic_order": "antiferromagnetic"}, "notes_on_the_results": {"notes": ["The remaining notes are on the crystal's structure and ground state.", "The crystal's relaxation began in space group Fmmm with 9 atoms in the primitive cell, and didn't keep that symmetry."]}, "run_times": {"this_property": ["Our DFT code, r²SCAN+rVV10 single point with Bader charges (18 atoms, 108 k-points, spin-polarised): 2.1 min on 16 vCPUs (Intel Xeon)."]}}